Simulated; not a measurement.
{"formula": "KCoF6", "space_group": "R-3m", "property": "magnetic ground state among collinear orders", "method": {"name": "r²SCAN+U (U = 2.3 eV on Co)", "program": "dft", "known_error": "On oxides and halides with a U in our tests, it told rightly whether a magnet has a net moment or is an antiferromagnet in 158 of 184, missed measured ordered moments by 0.3 μB on average, and gave an order to 10 of 11 that really have none. Its competing phases and elements may have used any of our builds. Put on one zero, their energies agreed within 0.13 meV per atom in nine of ten, but about one magnetic run in fifty ended in another state."}, "notes": ["The moments are spins alone, and a site's is that within a sphere whose radius is about 0.4 of its atom's shortest bond.", "In our tests on five chlorides and bromides, the gap in r²SCAN with a U was up to 1.5 eV too narrow. We have tested no fluoride, whose gap may be several eV too narrow."], "caution": "Some of these results are doubtful; see the notes after them.", "values": {"magnetic_order": "antiferromagnetic", "kind_of_order_is_decided_in_this_method": true, "net_moment_μB_per_formula_unit": 0.0, "site_moments_μB": {"Co": [1.53, -1.53], "F": [0.05, -0.05]}, "list_of_orders": [{"order": "the ground state's order (spins opposed in all of the Co–Co pairs at 4.85 Å)", "energy_meV_per_magnetic_atom": -3.3}, {"order": "spins opposed in 2/3 of the Co–Co pairs at 4.85 Å", "energy_meV_per_magnetic_atom": -2.4}, {"order": "spins opposed in half of the Co–Co pairs at 4.85 Å", "energy_meV_per_magnetic_atom": -1.8}, {"order": "spins opposed in 1/3 of the Co–Co pairs at 4.85 Å", "energy_meV_per_magnetic_atom": -1.3}, {"order": "parallel spins", "energy_meV_per_magnetic_atom": 0}]}, "structure": {"cell": {"a": 7.356, "c": 7.026}, "sites": [["K", "3a", 0, 0, 0], ["Co", "3b", 0, 0, 0.5], ["F", "18h", 0.1116, 0.8884, 0.6451]], "relaxed_in": "r²SCAN+U (U = 2.3 eV on Co)", "starting_structure": "a calculated one from the Open Quantum Materials Database"}, "ground_state": {"method": "r²SCAN+U", "program": "dft", "energy_above_hull_meV_per_atom": 0}, "notes_on_the_results": {"notes": ["By their coarse meshes of k-points, the list's energies can be several meV off.", "Spins are opposed in all of the Co–Co pairs at 4.85 Å and in none at 6.32 Å. The spins form alternating (001) layers, 2.3 Å apart.", "This is the lowest state found from ten collinear starts. The list's distances and energies, per Co, are from rougher runs with fewer k-points, on the structure relaxed from parallel spins. With the full k-points, and relaxed only where that promised a gain, this state lies 3.2 meV per Co below parallel spins. Relaxing this order promised next to no gain, so its structure is the one to which the parallel start relaxed. The list leaves out the state without moments, which lies at +1217.", "The electrons with a U may settle in several states, and this is the lowest that a search found in this cell. A run that starts from free atoms' orbitals, with high parallel spins, ends instead in a metal with moments of 2.8 μB. That lies 116 meV per atom above the lowest state that a search of the orbitals finds, with both on a starting guess that a learned potential had relaxed and DFT hadn't."]}}